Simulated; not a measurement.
{"formula": "Mn3Ta2O8", "space_group": "I4_1/a", "property": "relaxed structure and ground state", "method": {"name": "optB88-vdW", "program": "VASP 6.6.1", "in_general": "The crystal is relaxed with density functional theory in VASP, a plane-wave PAW code, using optB88-vdW, a nonlocal van der Waals functional, with spin. DFT starts from a learned potential's guess (PET-MAD or PET-OMat) where that lies near the starting structure, and from the starting structure too where the guess goes far. A few collinear magnetic orders are tried wherever a moment survives, and the relaxation keeps the starting symmetry unless such an order lowers it. All this is at 0 K, for perfectly ordered crystals, without zero-point energy, spin–orbit coupling or a Hubbard U. VASP gives the energies, forces and stresses, and our own optimiser moves the atoms and the cell, with the stress corrected for the finite cutoff.", "caveats": ["This functional's exchange is a GGA's, which makes a magnetic insulator's gap far too narrow, or closes it. In our test rev-vdW-DF2 gave NiCl₂ 1.0 eV, where HSE06 gave 4.2."]}, "notes": ["This functional's exchange is a GGA's, which makes a magnetic insulator's gap far too narrow, or closes it. In our test rev-vdW-DF2 gave NiCl₂ 1.0 eV, where HSE06 gave 4.2."], "values": {"volume_Å3_per_atom": 12.01, "density_g_per_cm3": 6.97, "formation_energy_eV_per_atom": -2.413, "band_gap_eV": 1.59, "least_direct_gap_eV": 1.59, "magnetic_order": "antiferromagnetic", "net_spin_moment_μB_per_formula_unit": 0.0, "largest_atomic_spin_moment_μB": 4.08}, "structure": {"origin_choice": 2, "cell": {"a": 11.271, "c": 9.828}, "sites": [["Mn", "4a", 0, 0.25, 0.125], ["Mn", "4b", 0, 0.25, 0.625], ["Mn", "16f", 0.1107, 0.0426, 0.4097], ["Ta", "16f", 0.0742, 0.0534, 0.8692], ["O", "16f", 0.0374, 0.3959, 0.0222], ["O", "16f", 0.049, 0.3755, 0.4713], ["O", "16f", 0.0695, 0.4505, 0.7554], ["O", "16f", 0.1722, 0.4602, 0.2518]], "relaxed_in": "optB88-vdW", "starting_structure": "a measured one from the Crystallography Open Database", "before_relaxation": {"space_group": "I4_1/a", "origin_choice": 2, "cell": {"a": 11.213, "c": 9.772}, "sites": [["Mn", "4a", 0, 0.25, 0.125], ["Mn", "4b", 0, 0.25, 0.625], ["Mn", "16f", 0.1206, 0.0479, 0.4031], ["Ta", "16f", 0.0776, 0.0562, 0.8703], ["O", "16f", 0.0371, 0.3971, 0.0187], ["O", "16f", 0.0491, 0.379, 0.4598], ["O", "16f", 0.0589, 0.4478, 0.7507], ["O", "16f", 0.1828, 0.4632, 0.2421]]}}, "measured": ["Measured at 100 K: a = 11.213 Å and c = 9.772 Å (Rickert et al., Inorganic Chemistry, 2015; COD 4343261). The relaxed volume is 1.6% larger. In the measured cell, the relaxed fractional coordinates put every atom within 0.16 Å of its measured place."], "notes_on_the_results": {"notes": ["Relaxed Mn₃Ta₂O₈: space group I4_1/a, 52 atoms in the primitive cell, 12.01 Å³ per atom, 6.97 g/cm³", "Neighbours: Mn1 has 4 O at 1.98 Å [MnO₄ tetrahedron, angles 105 to 118°]. Mn2 has 8 O (4 at 2.14 and 4 at 2.71 Å). Mn3 has 6 O at 1.98 to 2.65 Å [1 more O at 2.92 Å]. Ta has 6 O at 1.93 to 2.11 Å [TaO₆ octahedron, angles 75 to 106°]. O1 has 2 Mn at 1.98 and 2.65 Å and 2 Ta at 2.04 and 2.11 Å. O2 has 1 Ta at 1.97 Å and 3 Mn (1 at 2.11, 1 at 2.14 and 1 at 2.32 Å). O3 has 1 Ta at 1.97 Å and 3 Mn (1 at 1.98, 1 at 2.03 and 1 at 2.71 Å). O4 has 2 Ta at 1.93 and 2.01 Å (152° apart) and 1 Mn at 2.58 Å. The shortest Mn–Mn distance is 3.21 Å, Ta–Ta 3.30 Å and Mn–Ta 3.33 Å.", "Formation energy: −2.413 eV per atom, from antiferromagnetic γ-Mn (space group I4/mmm, not its usual form), bcc Ta (space group Im-3m) and O₂ molecules.", "Magnetism: antiferromagnetic, with no net moment. Spins are opposed in all of the Mn3–Mn3 pairs at 3.21 Å and in all at 3.38 Å. The moments within atomic spheres, whose radii are about 0.4 of each atom's shortest bond and so grow with it, are Mn1 ±3.72, Mn2 ±4.08, Mn3 ±3.84, O1 ±0.06 μB. A doubled cell would be over our limit of 80 atoms, so spins that are one cell apart were parallel in every start.", "This is the lowest state found from eight collinear starts. On the structure relaxed from parallel spins, rougher runs with fewer k-points give the states these energies in meV per Mn, by the share of pairs that are opposed: this order (all of Mn3–Mn3 at 3.29 Å, all of Mn2–Mn3 at 3.42 Å and none of Mn1–Mn3 at 3.85 Å), −66; all of Mn3–Mn3 at 3.29 Å, all of Mn2–Mn3 at 3.42 Å and all of Mn1–Mn3 at 3.85 Å, −65; all of Mn3–Mn3 at 3.29 Å, none of Mn2–Mn3 at 3.42 Å and none of Mn1–Mn3 at 3.85 Å, −57; parallel, 0. With each relaxed and with the full k-points, this state lies 70 meV per Mn below parallel spins. The list leaves out further states, from −57 up.", "Band gap (optB88-vdW): 1.59 eV, direct, at Γ. The valence bands are as high at the zone-boundary point k = (0.5, 0.5, 0.5), to within 0.01 eV. Here k is in the reciprocal axes of the conventional cell."]}, "run_times": {"this_calculation": ["The learned potential PET-OMat, first guess at the structure, which DFT may not use (52 atoms): 11 s on 4 vCPUs (Intel Xeon).", "VASP, optB88-vdW single point, 11 runs (52 atoms, spin-polarised): from 5.1 min (2×2×2 k-mesh, light settings) to 37 min (32 k-points) on 32 vCPUs, summing to 2.1 h.", "The learned potential PET-OMat, finite-difference Hessian to precondition DFT's relaxation, 2 runs (52 atoms): 16 to 17 s each on 4 vCPUs (AMD EPYC).", "VASP, optB88-vdW relaxation, 2 runs (52 atoms, 2×2×2 k-mesh, spin-polarised): 27 min (4 steps) and 3.2 h (7 steps) on 32 vCPUs (AMD EPYC).", "VASP, optB88-vdW single point with band energies (52 atoms, 32 k-points, bands at 49 k-points, spin-polarised): 3.9 h on 32 vCPUs (AMD EPYC).", "Together these used 308 vCPU-hours."]}}